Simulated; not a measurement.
{"formula": "KCaCuF6", "space_group": "Imma", "property": "band gap", "method": {"name": "HSE06, without phonons or spin–orbit coupling", "program": "dft", "known_error": "In our tests on 44 magnetic insulators of 3d metals, HSE06 missed the measured gap, mostly an edge of absorption, by 0.7 eV on average, and was usually too wide."}, "notes": ["HSE06's band edges were sought on its k-mesh, at points where the ground state's bands lie at or near their edges, and where its own levels pointed to a narrower gap. So a place that symmetry doesn't fix is usually taken from those bands, and is only rough.", "Excitations within a partly filled d shell can absorb light far below this gap.", "Coordinates of k are in the reciprocal axes of the conventional cell.", "The remaining notes are on the crystal's structure and ground state.", "r²SCAN can choose the wrong magnetic order, or give one to a crystal that really has none."], "values": {"band_gap_eV": 3.47, "gap_type": "indirect, but nearly direct", "valence_top_at": "zone-boundary point k = (0.5, 0.5, 0)", "conduction_bottom_at": "near k = (0, 0.56, 0.17)", "least_direct_gap_eV": 3.48, "least_direct_gap_at": "zone-boundary point k = (0.5, 0.5, 0)"}, "structure": {"cell": {"a": 7.473, "b": 7.163, "c": 9.757}, "sites": [["K", "4e", 0, 0.25, 0.6542], ["Ca", "4c", 0.25, 0.25, 0.25], ["Cu", "4a", 0, 0, 0], ["F", "4e", 0, 0.25, 0.0625], ["F", "4e", 0, 0.25, 0.3692], ["F", "16j", 0.1764, 0.0338, 0.8666]], "relaxed_in": "r²SCAN", "starting_structure": "a calculated one from the Alexandria database"}, "ground_state": {"method": "r²SCAN", "program": "dft", "energy_above_hull_meV_per_atom": 26, "band_gap_eV": 1.38, "magnetic_order": "antiferromagnetic"}, "run_times": {"this_property": ["HSE06 single point with band energies (18 atoms, 3×3×3 k-mesh, bands at 7 k-points, spin-polarised): 66 s on 16 vCPUs (Intel Xeon)."]}}